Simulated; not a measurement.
{"formula": "CaAu5", "space_group": "F-43m", "property": "Raman spectrum", "method": {"name": "harmonic modes at Γ, from force constants by perturbation theory in r²SCAN", "program": "Our DFT code, with our own scripts for the modes and their symmetries", "known_error": "In our tests on 8 metals, half of 23 measured Raman lines were met within 2.1%, but three were 13 to 15% off."}, "notes": ["The lines' areas aren't calculated.", "The k-points can move a metal's low modes far: in our tests a denser mesh raised one by half in one metal, and made a large imaginary one real in another.", "The values leave out spin–orbit coupling."], "caution": "Some of these results are doubtful; see the notes after them.", "structure": {"cell": {"a": 7.794}, "sites": [["Ca", "4a", 0, 0, 0], ["Au", "4c", 0.25, 0.25, 0.25], ["Au", "16e", 0.6247, 0.6247, 0.6247]], "relaxed_in": "r²SCAN", "starting_structure": "a calculated one from the Materials Project"}, "values": {"lines_allowed_by_symmetry": 5, "strongest_line_cm-1": null, "strongest_line_percent_of_area": null, "strongest_line_efficiency_1e-9_per_cm_per_sr": null, "total_efficiency_1e-9_per_cm_per_sr": null, "lines": [{"frequency_cm-1": 39, "symmetry": "T2", "kinetic_energy_and_motion": "Au 100%"}, {"frequency_cm-1": 98, "symmetry": "E", "kinetic_energy_and_motion": "Au 100%"}, {"frequency_cm-1": 133, "symmetry": "T2", "kinetic_energy_and_motion": "Au 53%, Ca 47%"}, {"frequency_cm-1": 154, "symmetry": "T2", "kinetic_energy_and_motion": "Au 51%, Ca 49%"}, {"frequency_cm-1": 218, "symmetry": "A1", "kinetic_energy_and_motion": "Au 100%"}], "optical_modes_by_where_symmetry_allows_them": {"Raman": "A1 + E", "Raman and infrared": "3T2", "neither Raman nor infrared": "T1"}}, "ground_state": {"method": "r²SCAN", "program": "our DFT code", "energy_above_hull_meV_per_atom": 1, "magnetic_order": "none"}, "notes_on_the_results": {"notes": ["In r²SCAN the crystal has no gap, so any laser would be in resonance.", "A separate calculation of its harmonic spectrum, by frozen waves, found no imaginary mode at its own wavevectors.", "The remaining notes are on the crystal's structure and ground state.", "Only estimates put some other structures of this formula higher, so one may still be lower. They rest partly on a stored DFT result in VASP's r²SCAN+rVV10, shifted by a fit to the scale of our DFT code's r²SCAN, and partly on a structure that a learned potential relaxed, and DFT didn't."]}, "run_times": {"this_property": ["Our DFT code, r²SCAN DFPT Γ-point phonons with their ground state (6 atoms, 9×9×9 k-mesh): 4.1 min on 16 vCPUs (AMD EPYC)."]}}